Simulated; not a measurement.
{"material": "amorphous SiO₂/largely crystalline HfO₂ with an oxide layer of 50% Be and 50% P, at 3.6×10¹⁴ cations/cm²", "family": "thinner and thicker dipole layers between amorphous silica and largely crystalline hafnia", "design": {"dopant": "P", "codopant": "Be", "share": 50, "cations": 4}, "added_cations_1e14_per_cm2": {"Be": 1.81, "P": 1.81}, "method": "Learned potentials made this structure. NEP89 quenched the two films, and PET-MAD relaxed them, and then, with every mass set to 25 u, melted the middle of the stack at 5000 K, held it at 3200 K for 4.5 ps, cooled it to 1400 K in 9 ps and then to 100 K, and relaxed it. r²SCAN at 500 eV (PAW, Γ point, dipole correction) then relaxed it for up to 12 steps, towards 0.12 eV/Å. Atoms tagged 0 stayed where the potentials put them, and those tagged 2 moved as one body. The undoped stacks' and crystalline oxides' values were calculated beforehand in the DFT code, with the same PAW files. A threshold shift is the vacuum step of a blank, which is the same stack with a layer of HfO₂, less this stack's. In trials with P alone, at eight cations a cell, no chain of bonds joined the silica to the hafnia in 3 of 16 cells. The shift of such a cell is that of two separate faces with the oxide between them, and not of a bonded gate stack. The blank's layer has as many cations as this one. What HSE06 adds to the blank is taken from a blank with eight. No cell was tested for whether bonds still join the silica to the hafnia.", "check_against_measurements": "At this dose the method failed its check. With La, Al and Y, mean shifts from the blank were 0.165 V off, where predicting no shift gives 0.166, though the three came out in the measured order. From the stack with no layer, which wasn't the check's zero, they were 0.05 V off. The measured values were interpolated or scaled from other doses, and the other elements and quantities are unchecked at this one. No measured shift was compared for Be. No measured shift was compared for P.", "limits": "There is no silicon channel, gate metal or fixed charge, and the layer was put at the interface by hand. The potentials have no explicit long-range electrostatics. PET-MAD's energies favour large dipoles more than r²SCAN's do, so it probably exaggerates differences between layers. The slab's free faces can set its gap. The melt's height is fixed by an assumed volume for each oxide, which the added thickness mostly repeats.", "note": "This is one small glass. Its step scatters from glass to glass by 0.6 to 1.2 V, depending on the layer, so only the mean of many is a prediction. A state's shares are as the DFT code divides it among the atoms, and another division would give other shares.", "zero_of_the_shifts": "The blank only adds HfO₂ to HfO₂, which should shift nothing, yet its vacuum step lies 0.21 ± 0.05 V from that of the stack with no layer, for an unknown cause. So the zero of these shifts is unsure by about that much, and those from the blank were mostly more negative than the measured ones. This layer's mean shift is negative from the blank and positive from the stack with no layer, so the calculation doesn't show which way it moves a threshold.", "threshold_shift_of_all_cells_V": {"mean": -0.17, "standard_error": 0.089, "cells": 127, "mean_from_the_stack_with_no_layer": 0.041}, "r2SCAN": {"vacuum_step_hafnia_less_silica_eV": -1.752, "slab_gap_eV": 4.188, "highest_filled_state_shares": {"Si": 0.0, "O": 0.94, "Hf": 0.06, "Be": 0.0, "P": 0.0}, "lowest_empty_state_shares": {"Si": 0.0, "O": 0.39, "Hf": 0.61, "Be": 0.0, "P": 0.0}, "threshold_shift_V": -0.655, "largest_force_left_eV_per_angstrom": 0.119, "dopants": {"Be": {"effective_coordination_number": 2.47, "oxygen_bond_angstrom": 1.528, "share_of_its_oxygens_on_Si": 0.6, "share_of_its_oxygens_on_Hf": 0.2}, "P": {"effective_coordination_number": 3.94, "oxygen_bond_angstrom": 1.536, "share_of_its_oxygens_on_Si": 0.38, "share_of_its_oxygens_on_Hf": 0.5}}, "Si_O_Si_bridges": 40, "oxygens_on_one_Si": 16, "O_O_bonds": 0}, "structure_from_the_learned_potentials": {"cell_angstrom": [10.5, 10.5, 28.0], "elements": "Si O O O O O Si O O O O O Si Si O Si O O O Si O O O Si O Si Si Si O O Si Si O Si Si Si O O O Si Si O Si O O Si O O O O O Si O Si O O O O Si O Si O Si O O O O O O O O O O O O O O O Hf Hf O O O O O Hf Hf Hf Hf O O O O O O O Hf O Hf Hf O Hf O Hf Hf O O O O O Hf O O O O O O Hf O O O Hf O O Hf Hf O Hf O O Hf O Hf Hf O Hf O O O O O O Hf Hf O O O Be O O O O P Be P", "tags": "11011111001111111000010010000111011000100000100000101010101000101110011111122212122121211121221121222221222111211212211212111112221221221112221111111111111", "positions_angstrom": [[9.668, 2.746, 11.574], [1.65, 3.933, 16.675], [5.498, 1.942, 7.876], [5.51, 7.626, 11.923], [0.185, 2.479, 12.851], [3.55, 7.54, 10.221], [2.38, 6.63, 9.529], [3.529, 5.904, 16.277], [8.62, 5.064, 6.776], [3.021, 6.167, 8.082], [6.082, 4.39, 16.44], [6.903, 4.189, 11.324], [4.882, 8.348, 10.65], [6.791, 2.834, 12.25], [0.49, 6.325, 12.453], [8.988, 6.453, 16.008], [7.871, 6.564, 11.968], [2.45, 4.68, 5.873], [6.457, 4.384, 8.105], [3.416, 8.642, 6.337], [3.221, 0.674, 7.516], [8.156, 5.74, 9.43], [1.993, 8.897, 7.133], [6.089, 3.212, 7.054], [9.236, 6.434, 14.426], [8.752, 9.887, 7.398], [2.376, 6.126, 6.568], [6.188, 8.374, 7.888], [5.011, 3.895, 6.05], [3.754, 1.633, 9.961], [1.94, 5.466, 16.324], [4.352, 0.954, 11.281], [9.232, 0.253, 6.099], [8.057, 5.291, 10.991], [0.293, 6.764, 13.939], [0.744, 7.982, 7.66], [3.233, 3.182, 7.869], [9.786, 8.64, 7.571], [1.095, 7.611, 9.194], [7.53, 5.58, 7.892], [8.826, 3.444, 6.677], [0.48, 1.343, 7.716], [0.002, 1.269, 6.157], [3.533, 9.895, 5.307], [1.771, 5.4, 10.347], [3.462, 3.5, 6.269], [7.404, 2.807, 6.206], [4.726, 8.61, 7.27], [8.807, 0.345, 8.718], [3.287, 2.171, 5.363], [6.143, 6.255, 14.008], [3.953, 1.818, 8.418], [9.558, 4.407, 11.28], [2.821, 0.724, 5.91], [4.57, 1.622, 14.45], [9.991, 2.781, 5.75], [5.657, 1.801, 11.718], [9.069, 2.975, 8.219], [6.741, 7.329, 12.938], [6.768, 6.92, 7.47], [9.789, 1.638, 8.776], [0.836, 6.633, 6.73], [3.203, 1.109, 13.921], [7.237, 9.408, 7.224], [4.592, 9.896, 11.046], [10.278, 1.987, 10.287], [6.408, 5.21, 18.963], [3.229, 7.18, 5.656], [1.272, 0.677, 5.396], [8.248, 2.135, 11.972], [6.648, 3.14, 13.813], [6.023, 8.434, 9.486], [3.68, 5.231, 18.997], [9.485, 5.063, 16.663], [4.259, 2.928, 16.756], [10.089, 5.355, 22.644], [2.032, 5.36, 22.683], [7.6, 3.612, 20.875], [0.118, 0.375, 18.613], [0.884, 0.105, 22.264], [1.482, 0.438, 16.868], [10.127, 3.604, 20.687], [2.034, 8.854, 22.683], [5.287, 7.227, 17.608], [4.834, 5.366, 22.625], [2.477, 2.162, 17.226], [3.465, 8.859, 21.149], [9.654, 3.2, 17.19], [3.419, 7.08, 18.209], [3.461, 1.787, 18.983], [4.836, 1.866, 22.627], [0.694, 2.314, 18.312], [10.126, 7.106, 20.687], [4.875, 7.111, 20.666], [1.494, 6.35, 17.681], [7.135, 8.68, 13.742], [8.717, 5.362, 21.171], [3.644, 8.913, 19.055], [8.717, 1.862, 21.171], [0.885, 7.107, 22.266], [7.602, 7.114, 20.876], [6.125, 0.114, 22.259], [4.834, 8.864, 22.623], [4.814, 0.082, 18.629], [0.886, 3.606, 22.266], [2.346, 0.106, 20.865], [4.874, 3.61, 20.67], [10.222, 2.696, 15.306], [8.831, 5.896, 18.994], [1.249, 5.883, 14.949], [6.127, 3.613, 22.258], [6.46, 9.584, 18.243], [2.688, 8.492, 16.364], [7.274, 5.364, 22.688], [8.874, 1.558, 18.874], [2.349, 3.61, 20.868], [10.09, 8.863, 22.643], [0.53, 9.399, 15.877], [6.051, 1.759, 18.282], [2.036, 1.856, 22.683], [0.081, 0.389, 14.364], [6.127, 7.114, 22.255], [7.497, 6.833, 16.561], [0.857, 8.989, 18.582], [7.114, 7.045, 18.69], [7.64, 0.546, 17.486], [9.501, 10.349, 16.964], [3.466, 1.859, 21.151], [7.277, 1.866, 22.693], [7.599, 0.116, 20.877], [5.579, 6.157, 15.856], [7.274, 8.865, 22.689], [3.465, 5.361, 21.151], [6.03, 2.46, 15.573], [2.346, 7.109, 20.864], [8.717, 8.865, 21.17], [8.694, 8.536, 19.068], [4.983, 8.789, 15.24], [9.913, 7.686, 16.606], [4.873, 0.112, 20.67], [10.094, 1.856, 22.64], [10.125, 0.103, 20.684], [10.327, 7.302, 18.629], [5.187, 3.773, 18.509], [2.912, 10.09, 14.539], [3.12, 1.082, 12.335], [0.596, 8.312, 14.246], [0.626, 5.453, 11.297], [6.742, 0.364, 15.617], [7.932, 2.454, 16.578], [1.966, 2.041, 14.515], [4.043, 0.101, 16.714], [3.707, 9.452, 15.745], [6.436, 9.536, 14.796], [0.404, 1.853, 14.268]]}, "structure_after_r2SCAN": {"cell_angstrom": [10.5, 10.5, 28.0], "elements": "Si O O O O O Si O O O O O Si Si O Si O O O Si O O O Si O Si Si Si O O Si Si O Si Si Si O O O Si Si O Si O O Si O O O O O Si O Si O O O O Si O Si O Si O O O O O O O O O O O O O O O Hf Hf O O O O O Hf Hf Hf Hf O O O O O O O Hf O Hf Hf O Hf O Hf Hf O O O O O Hf O O O O O O Hf O O O Hf O O Hf Hf O Hf O O Hf O Hf Hf O Hf O O O O O O Hf Hf O O O Be O O O O P Be P", "tags": "11011111001111111000010010000111011000100000100000101010101000101110011111122212122121211121221121222221222111211212211212111112221221221112221111111111111", "positions_angstrom": [[9.742, 2.697, 11.581], [1.738, 3.825, 16.631], [5.498, 1.942, 7.876], [5.58, 7.553, 11.895], [0.276, 2.389, 12.841], [3.577, 7.539, 10.231], [2.405, 6.633, 9.53], [3.623, 5.792, 16.212], [8.62, 5.064, 6.776], [3.021, 6.167, 8.082], [6.162, 4.301, 16.415], [6.966, 4.155, 11.31], [4.926, 8.32, 10.661], [6.859, 2.802, 12.233], [0.567, 6.286, 12.403], [9.071, 6.353, 15.95], [7.964, 6.524, 11.941], [2.45, 4.68, 5.873], [6.457, 4.384, 8.105], [3.416, 8.642, 6.337], [3.221, 0.674, 7.516], [8.192, 5.71, 9.415], [1.993, 8.897, 7.133], [6.089, 3.212, 7.054], [9.328, 6.359, 14.373], [8.752, 9.887, 7.398], [2.376, 6.126, 6.568], [6.188, 8.374, 7.888], [5.011, 3.895, 6.05], [3.799, 1.59, 9.958], [2.036, 5.351, 16.258], [4.421, 0.926, 11.272], [9.232, 0.253, 6.099], [8.125, 5.247, 10.97], [0.391, 6.677, 13.903], [0.744, 7.982, 7.66], [3.233, 3.182, 7.869], [9.786, 8.64, 7.571], [1.114, 7.607, 9.193], [7.53, 5.58, 7.892], [8.826, 3.444, 6.677], [0.48, 1.343, 7.716], [0.002, 1.269, 6.157], [3.533, 9.895, 5.307], [1.828, 5.368, 10.316], [3.462, 3.5, 6.269], [7.404, 2.807, 6.206], [4.726, 8.61, 7.27], [8.807, 0.345, 8.718], [3.287, 2.171, 5.363], [6.239, 6.182, 13.968], [3.953, 1.818, 8.418], [9.624, 4.358, 11.272], [2.821, 0.724, 5.91], [4.673, 1.537, 14.428], [9.991, 2.781, 5.75], [5.727, 1.779, 11.688], [9.069, 2.975, 8.219], [6.823, 7.27, 12.906], [6.768, 6.92, 7.47], [9.789, 1.638, 8.776], [0.836, 6.633, 6.73], [3.303, 1.031, 13.902], [7.237, 9.408, 7.224], [4.673, 9.863, 11.096], [10.32, 1.955, 10.276], [6.508, 5.101, 18.936], [3.229, 7.18, 5.656], [1.272, 0.677, 5.396], [8.319, 2.104, 11.983], [6.726, 3.102, 13.8], [6.043, 8.431, 9.483], [3.783, 5.121, 18.953], [9.565, 4.955, 16.577], [4.358, 2.821, 16.731], [10.211, 5.227, 22.601], [2.154, 5.233, 22.641], [7.722, 3.485, 20.833], [0.221, 0.259, 18.573], [1.006, -0.023, 22.221], [1.585, 0.322, 16.831], [10.249, 3.476, 20.644], [2.155, 8.726, 22.641], [5.382, 7.106, 17.576], [4.956, 5.239, 22.582], [2.57, 2.049, 17.174], [3.587, 8.732, 21.106], [9.751, 3.117, 17.172], [3.512, 6.976, 18.158], [3.553, 1.665, 18.94], [4.957, 1.738, 22.584], [0.795, 2.198, 18.262], [10.248, 6.979, 20.645], [4.997, 6.984, 20.624], [1.594, 6.235, 17.614], [7.231, 8.617, 13.701], [8.839, 5.234, 21.129], [3.756, 8.796, 19.016], [8.839, 1.735, 21.128], [1.007, 6.979, 22.223], [7.724, 6.986, 20.833], [6.247, -0.013, 22.216], [4.956, 8.736, 22.58], [4.909, -0.026, 18.588], [1.008, 3.478, 22.223], [2.468, -0.021, 20.823], [4.996, 3.482, 20.628], [10.303, 2.576, 15.286], [8.944, 5.762, 18.944], [1.333, 5.747, 14.882], [6.249, 3.486, 22.216], [6.549, 9.476, 18.193], [2.816, 8.383, 16.317], [7.396, 5.236, 22.645], [8.981, 1.429, 18.861], [2.471, 3.482, 20.826], [10.212, 8.735, 22.6], [0.629, 9.282, 15.874], [6.154, 1.648, 18.273], [2.158, 1.728, 22.64], [0.199, 0.279, 14.334], [6.249, 6.986, 22.213], [7.589, 6.722, 16.522], [0.953, 8.863, 18.483], [7.205, 6.923, 18.651], [7.738, 0.45, 17.46], [9.587, 10.238, 16.946], [3.588, 1.731, 21.109], [7.399, 1.738, 22.651], [7.72, -0.012, 20.834], [5.67, 6.062, 15.813], [7.396, 8.738, 22.646], [3.587, 5.234, 21.108], [6.13, 2.382, 15.545], [2.468, 6.982, 20.821], [8.838, 8.737, 21.127], [8.801, 8.409, 19.027], [5.107, 8.699, 15.221], [9.994, 7.57, 16.572], [4.995, -0.015, 20.627], [10.216, 1.728, 22.597], [10.247, -0.025, 20.642], [10.428, 7.172, 18.583], [5.286, 3.669, 18.47], [3.045, 9.994, 14.489], [3.188, 1.065, 12.323], [0.731, 8.206, 14.248], [0.69, 5.394, 11.268], [6.85, 0.283, 15.587], [8.028, 2.37, 16.584], [2.06, 1.941, 14.522], [4.136, 0.012, 16.67], [3.82, 9.358, 15.702], [6.53, 9.462, 14.762], [0.498, 1.746, 14.252]]}, "run_times": ["melt and quench of 2 cells with the learned potential PET-MAD, 64 runs (155 atoms): 3,953 to 5,178 s each on 4 vCPUs (AMD EPYC).", "r²SCAN relaxation, 128 runs (155 atoms): 99 to 904 s each on 16 vCPUs (AMD EPYC, Intel Xeon).", "HSE06 single point, 3 runs (155 atoms): 358 to 512 s each on 16 vCPUs (AMD EPYC)."]}